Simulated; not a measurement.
{"formula": "Na2CdNiF6", "space_group": "P2_1/c", "property": "band gap", "method": {"name": "HSE06, without phonons or spin–orbit coupling", "program": "dft", "known_error": "In our tests on 44 magnetic insulators of 3d metals, HSE06 missed the measured gap, mostly an edge of absorption, by 0.7 eV on average, and was usually too wide."}, "notes": ["Excitations within a partly filled d shell can absorb light far below this gap.", "The remaining notes are on the crystal's structure and ground state.", "r²SCAN+U can choose the wrong magnetic order, or give one to a crystal that really has none."], "structure": {"cell": {"a": 5.486, "b": 5.752, "c": 9.615, "beta": 124.32}, "sites": [["Na", "4e", 0.2694, 0.0641, 0.7494], ["Cd", "2a", 0, 0, 0], ["Ni", "2d", 0.5, 0, 0.5], ["F", "4e", 0.1388, 0.0575, 0.265], ["F", "4e", 0.2662, 0.6821, 0.0628], ["F", "4e", 0.3962, 0.2075, 0.0707]], "relaxed_in": "r²SCAN+U (U = 2.4 eV on Ni)", "starting_structure": "a calculated one from the Alexandria database"}, "values": {"band_gap_eV": 5.29, "gap_type": "direct", "valence_top_at": "Γ", "conduction_bottom_at": "Γ", "least_direct_gap_eV": 5.29, "sizes_of_the_largest_moments_within_atomic_spheres_μB": {"Ni": 1.76}}, "ground_state": {"method": "r²SCAN+U", "program": "dft", "energy_above_hull_meV_per_atom": 20, "band_gap_eV": 4.17, "magnetic_order": "antiferromagnetic"}, "run_times": {"this_property": ["HSE06 single point with band energies (20 atoms, 24 k-points, bands at 4 k-points, spin-polarised): 64 s on 16 vCPUs (Intel Xeon)."]}}